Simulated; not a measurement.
{"formula": "Sr3Cu4Zn2", "space_group": "C2/m", "property": "orbital make-up of the electronic states", "method": {"name": "r²SCAN, with Löwdin's projections of the states", "program": "our DFT code", "known_error": "In our tests on 61 crystals, our DFT code and VASP agreed within 0.05 eV on a centre and 1 point on a share nine times in ten, but another choice of orbitals often changes a share by 10 to 60% of itself, and typically moves a centre by 0.1 eV, or by 0.3 for an early metal's d and 0.7 for a metal's p."}, "notes": ["Our DFT code projects the states on free atoms' orbitals, made orthogonal by Löwdin's method, and our own script averages over energy, so counts and shares are approximate.", "A shell's centre is the mean energy of the middle 80% of its filled states, over all its element's atoms, and its marks are the means around their 10% and 90% points. Its count includes its share of the bonds, so a formally empty shell has one too.", "In our tests against measurement (in arXiv:1505.05245 and arXiv:2007.11150), r²SCAN put the d states of Zn and Cd 1.6 to 3.2 eV too high.", "Energies are from the Fermi level, and states are counted down to −12 eV, or −17 for Zn 3d. A shell may have gaps between its marks, so its centre is a mean and needn't be a level. Weight in a distant band can pull a mark far out, and the centre too.", "Densities of states are of both spins, and are converged to about 5%, except beside narrow peaks and in dips. Those at the Fermi level are averaged over about 0.1 eV, so beside a steep edge they take in its tail.", "The empty d shell of Sr is projected on for the shares, and not for the counts.", "The d shell of Sr is wide enough to take in part of the neighbours' states, so its weight at the Fermi level can be too high."], "caution": "Some of these results are doubtful; see the notes after them.", "structure": {"cell": {"a": 10.97, "b": 4.352, "c": 8.601, "beta": 103.75}, "sites": [["Sr", "2a", 0, 0, 0], ["Sr", "4i", 0.3794, 0, 0.6185], ["Cu", "4i", 0.0917, 0, 0.6469], ["Cu", "4i", 0.2521, 0, 0.9174], ["Zn", "4i", 0.3161, 0, 0.2154]], "relaxed_in": "r²SCAN", "starting_structure": "a calculated one from the Alexandria database"}, "values": {"filled_shells": {"Cu 3d": {"electrons_per_atom": 9.8, "centre_eV": -3.05, "lower_mark_eV": -3.7, "upper_mark_eV": -2.4}, "Zn 3d": {"electrons_per_atom": 10.0, "centre_eV": -7.34, "lower_mark_eV": -7.5, "upper_mark_eV": -7.2}}, "states_at_the_fermi_level_per_eV_per_atom": 0.56, "mean_states_per_eV_per_atom_in_ranges_from_the_fermi_level": {"−1.5 to 0 eV": 0.41, "−0.3 to 0 eV": 0.48, "0 to 0.3 eV": 0.56, "0 to 1.5 eV": 0.59}, "shares_at_the_fermi_level_percent": {"Sr 4d": 46, "Cu 3d": 7, "the rest": 47}, "states_at_the_fermi_level_per_eV_per_atom_of_its_element": {"Sr 4d": 0.76, "Cu 3d": 0.082, "Zn 3d": 0.008}}, "ground_state": {"method": "r²SCAN", "program": "our DFT code", "energy_above_hull_meV_per_atom": 25, "magnetic_order": "none"}, "notes_on_the_results": {"notes": ["Within 1.5 eV of the Fermi level the density of states, per eV and atom and averaged over about 0.1 eV, is highest (0.84) at +1.10 eV. Within 1.5 eV of the Fermi level it is lowest (0.33) at −1.35 eV.", "The rest of the states lies in shells that aren't named, such as most elements' outer s, or in no orbital, as between the atoms. At the Fermi level it is so large that the named shells are a poor description. Most metals' empty p shells aren't projected on, so their neighbours' counts and shares take in part of that weight."]}, "run_times": {"this_property": ["Our DFT code, r²SCAN single point with density of states, 2 runs (9 atoms, 405 k-points, 2,048-point k-mesh for the density of states): 39 to 46 s each on 16 vCPUs (AMD EPYC).", "Of these, the runs added for the analysis of the shells (methods run: r²SCAN) used 12 vCPU-minutes.", "Of these, the runs added for the analysis of the Fermi level (methods run: r²SCAN) used 10 vCPU-minutes.", "A calculation may also rest on runs that weren't added for it."]}}